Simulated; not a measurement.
{"material": "amorphous Cu₅₈Mo₄₂", "family": "amorphous metals", "design": {"base": "Cu", "second": "Mo", "second_percent": 42, "third": null, "third_percent": 0, "fourth": null, "fourth_percent": 0}, "nominal_atomic_percent": {"Cu": 58.0, "Mo": 42.0}, "method": "One cell of this glass, which learned potentials quenched from the melt and DFT then relaxed. One cell's values scatter about the glass's. So fast a quench leaves more disorder than a real glass has, and the composition may really crystallise or unmix. VASP then calculated the cells in r²SCAN at one k-point, without spin. A cell counts as relaxed if no force is over 0.15 eV/Å. For the moduli, our DFT code relaxed the atoms of this cell further, to a tolerance of 0.01 eV/Å, in r²SCAN at one k-point, at VASP's volume and with spin treated as in VASP. No atom moved by more than 0.02 Å. Our DFT code then relaxed the atoms again under each of six strains, at ±1%. A cell gives no moduli if an atom then moves by over 0.15 Å. One k-point is coarse for a metal, so a finer mesh could move the moduli either way. The moduli are Voigt's averages, an upper bound. Neighbours are counted within the mean of their solid-angle shells, and their means are over the atoms. The mean bond length averages each kind of bond's median. The formation energy is from the elements' crystals and molecules, whose runs had their own cutoff and k-meshes, with no correction.", "check_against_measurements": {"summary": "Against measurements on amorphous metals, this method's mean error, and its root-mean-square error in a change, were: density 3% high and 9% (31 cases); Young's modulus 9% low and 17% (58 cases, and 2 with no value). Over amorphous materials of all sorts, they were 1% high and 2% for 50 bond lengths, and 1% high and 13% for 53 coordination numbers. No formation energy or thermal conductivity was compared. Magnetisations were compared almost only for alloys rich in Fe, Co and Ni. The spins start parallel, so a dilute alloy can keep a moment here and really be no ferromagnet, as Co₄₅Y₅₅ did, with 0.12 T. Moduli for which DFT relaxed the atoms under strain, as here, weren't compared with measurements. In those that were, a learned potential proposed how the atoms shift, which relaxes them less fully, and so gives stiffer values. So this record's method is probably further below measured moduli, on average, than that comparison shows.", "properties": {"density": {"bar": "missed, with an error in a change of 9%, against a bar of 5.5% and 80% for predicting no change", "least_change_taken_as_resolved": "10%"}, "Young's modulus": {"bar": "unchecked", "least_change_taken_as_resolved": "22%"}}}, "caution": "Some of these results are doubtful; see the notes after them.", "atoms_in_the_cell": {"Cu": 58, "Mo": 42}, "density_g_per_cm3": 9.438, "youngs_modulus_gpa": 95.052, "mean_coordination": 12.62, "mean_bond_length_angstrom": 2.706, "formation_energy_ev_per_atom": 0.274, "bulk_modulus_gpa": 180.982, "shear_modulus_gpa": 33.648, "failures": [], "structure_from_the_learned_potential": {"cubic_cell_side_angstrom": 11.066, "positions_angstrom": {"Cu": [[3.185, 4.061, 8.0], [5.608, 4.595, 7.729], [10.165, 1.079, 3.377], [0.134, 9.937, 3.712], [2.607, 3.449, 10.603], [8.709, 10.416, 4.26], [9.368, 3.366, 3.633], [1.541, 0.764, 2.833], [3.358, 10.041, 1.061], [7.214, 2.949, 7.64], [9.759, 5.383, 2.165], [4.795, 2.563, 6.535], [1.618, 8.81, 5.729], [5.371, 10.698, 9.434], [5.028, 2.632, 9.178], [2.125, 1.728, 9.176], [10.563, 0.628, 1.098], [9.522, 9.57, 2.001], [2.325, 4.102, 3.644], [6.386, 1.9, 0.817], [0.436, 3.071, 2.137], [0.613, 2.45, 4.666], [1.887, 0.948, 0.509], [4.923, 3.633, 0.779], [8.745, 1.302, 7.699], [5.697, 10.603, 0.645], [3.011, 2.559, 1.883], [3.882, 0.8, 8.005], [0.338, 8.579, 7.875], [2.096, 2.074, 6.774], [0.281, 2.404, 10.609], [7.22, 1.594, 9.703], [1.611, 4.302, 5.995], [1.471, 10.827, 7.596], [10.041, 10.43, 8.104], [3.093, 4.996, 1.278], [7.783, 10.395, 9.14], [8.078, 10.352, 6.564], [0.577, 10.891, 9.91], [11.034, 1.701, 8.113], [2.991, 10.575, 9.846], [10.477, 0.625, 5.987], [8.574, 1.776, 5.334], [2.832, 7.58, 1.157], [9.533, 0.95, 9.96], [1.683, 6.481, 4.891], [10.326, 7.478, 3.739], [1.16, 5.779, 2.4], [1.548, 0.147, 5.215], [6.281, 0.7, 7.458], [0.016, 4.864, 4.237], [1.467, 8.053, 3.1], [4.159, 1.354, 11.022], [0.971, 9.777, 1.314], [10.347, 9.299, 5.883], [4.499, 4.985, 9.957], [8.15, 0.139, 0.613], [7.131, 10.127, 2.504]], "Mo": [[5.612, 6.297, 0.936], [0.006, 7.389, 0.821], [4.074, 7.864, 5.367], [3.182, 9.759, 3.692], [8.55, 5.652, 4.526], [9.325, 3.663, 9.368], [6.884, 3.895, 5.237], [0.584, 4.19, 8.402], [4.122, 6.692, 8.059], [8.311, 7.931, 5.5], [6.359, 6.679, 6.404], [9.924, 3.771, 6.444], [6.133, 9.265, 4.751], [4.136, 10.805, 5.76], [4.74, 0.591, 2.85], [6.402, 6.731, 9.25], [8.543, 6.147, 10.926], [0.188, 4.881, 0.09], [8.578, 8.053, 8.262], [7.019, 4.232, 10.27], [6.151, 6.291, 3.803], [10.585, 6.462, 9.188], [3.678, 6.382, 3.3], [6.225, 0.997, 4.825], [4.703, 8.237, 10.478], [8.298, 5.358, 7.75], [5.096, 3.503, 3.434], [7.253, 8.66, 0.053], [7.611, 1.715, 2.922], [9.792, 9.016, 10.434], [4.155, 4.988, 5.405], [2.207, 6.07, 10.137], [7.994, 7.459, 2.203], [5.979, 8.99, 7.558], [7.329, 4.405, 2.086], [1.567, 8.409, 10.082], [5.109, 8.473, 2.377], [3.333, 1.862, 4.45], [8.961, 2.904, 0.9], [1.823, 6.519, 7.472], [3.349, 8.999, 7.793], [10.498, 6.285, 6.417]]}}, "structure_relaxed_by_dft": {"cubic_cell_side_angstrom": 11.073, "positions_angstrom": {"Cu": [[3.143, 4.085, 8.008], [5.601, 4.576, 7.683], [10.227, 1.062, 3.414], [0.16, 9.952, 3.754], [2.579, 3.502, 10.617], [8.727, 10.418, 4.294], [9.431, 3.343, 3.631], [1.547, 0.806, 2.856], [3.435, 10.101, 0.968], [7.191, 2.926, 7.629], [9.799, 5.303, 2.131], [4.826, 2.556, 6.479], [1.625, 8.785, 5.674], [5.246, 10.571, 9.424], [4.971, 2.664, 9.121], [2.102, 1.798, 9.172], [10.55, 0.659, 1.109], [9.537, 9.587, 2.057], [2.346, 4.1, 3.631], [6.418, 1.969, 0.949], [0.452, 3.128, 2.082], [0.631, 2.457, 4.712], [1.913, 0.969, 0.529], [4.919, 3.65, 0.812], [8.706, 1.283, 7.728], [5.792, 10.674, 0.593], [3.064, 2.558, 1.889], [3.826, 0.8, 7.958], [0.394, 8.621, 7.841], [2.078, 2.093, 6.766], [0.266, 2.407, 10.626], [7.063, 1.55, 9.78], [1.585, 4.317, 6.016], [1.459, 10.861, 7.636], [10.0, 10.394, 8.156], [3.105, 5.073, 1.213], [7.714, 10.359, 9.186], [8.018, 10.362, 6.566], [0.489, 10.986, 9.958], [10.987, 1.754, 8.096], [2.875, 10.604, 9.803], [10.559, 0.531, 6.031], [8.718, 1.728, 5.379], [2.759, 7.702, 1.193], [9.446, 0.997, 9.974], [1.726, 6.437, 4.835], [10.316, 7.518, 3.753], [1.18, 5.792, 2.347], [1.622, 0.116, 5.219], [6.22, 0.663, 7.539], [0.019, 4.899, 4.218], [1.467, 8.055, 3.155], [4.207, 1.354, 10.993], [1.008, 9.823, 1.387], [10.344, 9.228, 5.877], [4.485, 4.98, 9.969], [8.163, 0.169, 0.658], [7.165, 10.109, 2.511]], "Mo": [[5.63, 6.25, 0.928], [10.96, 7.457, 0.947], [4.052, 7.835, 5.385], [3.248, 9.75, 3.567], [8.544, 5.664, 4.454], [9.267, 3.635, 9.4], [7.041, 3.729, 5.126], [0.573, 4.216, 8.478], [4.151, 6.648, 8.059], [8.299, 7.929, 5.538], [6.379, 6.637, 6.399], [9.891, 3.832, 6.413], [6.126, 9.277, 4.718], [4.191, 10.716, 5.757], [4.777, 0.559, 2.848], [6.432, 6.718, 9.248], [8.569, 6.116, 10.973], [0.214, 4.908, 11.069], [8.555, 8.025, 8.234], [6.991, 4.232, 10.24], [6.144, 6.271, 3.824], [10.59, 6.561, 9.196], [3.733, 6.391, 3.265], [6.32, 0.983, 4.895], [4.608, 8.117, 10.458], [8.312, 5.345, 7.748], [5.116, 3.472, 3.478], [7.259, 8.632, 0.085], [7.697, 1.657, 3.001], [9.789, 9.012, 10.5], [4.111, 5.019, 5.428], [2.267, 6.253, 10.112], [8.08, 7.418, 2.21], [5.99, 8.9, 7.595], [7.315, 4.401, 2.104], [1.383, 8.505, 10.127], [5.169, 8.52, 2.279], [3.365, 1.802, 4.456], [8.996, 2.979, 0.87], [1.84, 6.565, 7.387], [3.334, 8.991, 7.815], [10.574, 6.357, 6.411]]}}, "notes_on_the_results": {"known_limit": "A later test found that the cells of amorphous Cu₅₈Mo₄₂ have partly unmixed. On average, Cu is 76% of the atoms in a cell's richer half and 37% in the other, where a random mix would give about 66% and 50%. The means over the cells may therefore depend on their size, and needn't be a uniform film's."}, "run_times": ["tight r²SCAN relaxation in our DFT code, 6 runs (100 atoms): 31 to 74 s each on 16 vCPUs (AMD EPYC, Intel Xeon).", "r²SCAN relaxations in our DFT code at a strain of each sign, 28 runs (100 atoms): 65 to 250 s each on 16 vCPUs (AMD EPYC, Intel Xeon)."]}